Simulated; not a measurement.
{"formula": "Ca4Al6O13", "space_group": "I-43m", "property": "point defect", "of": {"defect": "interstitial O"}, "method": {"name": "r²SCAN supercell at one k-point, searched from several starting structures in PBEsol, corrected for its size, and set against HSE06's band edges", "program": "VASP 6.6.1, with our DFT code for the band edges and the permittivity, and pydefect 0.10.1 for the correction", "known_error": "This sort of defect wasn't checked systematically, but donors' levels deeper than 0.1 eV were 0.4 eV from measured ones on average, and anion vacancies' 0.6 eV; formation energies were 0.5 eV off for Schottky and Frenkel pairs, nearly all in halides, and a like calculation of neutral oxygen vacancies was 0.8 eV off."}, "notes": ["Each charge's spin was chosen in PBEsol, at a k-point that splits degenerate levels, so a higher one may be the true one. Only its likeliest places were calculated, so a lower one may have been missed. Only the nearest neighbours are listed, so longer bonds may be left out.", "The remaining notes are on the crystal's structure and ground state.", "The gap in r²SCAN is typically 20 to 30% too narrow, by our tests."], "caution": "Some of these results are doubtful; see the notes after them.", "structure": {"cell": {"a": 8.795}, "sites": [["Ca", "8c", 0.1538, 0.1538, 0.1538], ["Al", "12d", 0.25, 0.5, 0], ["O", "2a", 0, 0, 0], ["O", "24g", 0.1397, 0.1397, 0.4101]], "relaxed_in": "r²SCAN", "starting_structure": "a calculated one from the Materials Project"}, "values": {"stable_charges": null, "transition_levels": null, "formation_energy_with_fermi_level_at_valence_band_top_eV": null, "formation_energy_with_fermi_level_in_mid_gap_eV": null}, "ground_state": {"method": "r²SCAN", "program": "our DFT code", "energy_above_hull_meV_per_atom": 38, "magnetic_order": "none"}, "notes_on_the_results": {"notes": ["Charges from +2 to −2 were calculated, in a supercell of 92 atoms whose images lie 12.4 Å apart. There, at one mean-value k-point, away from Γ, VASP relaxed 17 defect structures with PBEsol, and then, with r²SCAN, the best at each charge that the defect held. A relaxation stops, often at its first step in the second functional, once it is predicted to gain under 4 meV more in the first or 8 meV in the second, and that gain is counted. One that runs out of steps may have up to 50 meV left. The size correction (after Kumagai and Oba) uses a static permittivity of 6.4.", "The band edges are HSE06's, by our DFT code, 5.6 eV apart. Aligned by the mean electrostatic potential, HSE06's valence-band top lies 0.78 eV below r²SCAN's, and its conduction-band bottom 0.28 eV above r²SCAN's, whose gap is 4.50 eV with the supercell's settings. Unless it is said below, a deep level stays put while those edges move, so its depth changes by that edge's shift.", "The defect's levels aren't settled, since at a charge of +2, +1 and −1 a run didn't finish or didn't settle.", "The study goes on without counting those runs of the defect, so none of the numbers below is settled. That leaves no calculated state at a charge of +2 and +1, though one there may be stable. It may lie far lower, so any formation energy below may be far too high, and any charge beyond those that were calculated is a guess. As the Fermi level rises through the gap, the defect's charge goes from 0 to −1, then −2. (0/−1) lies 3.66 eV above the valence-band top and 1.90 eV below the conduction-band bottom. (−1/−2) lies 3.95 eV above the valence-band top and 1.61 eV below the conduction-band bottom.", "At a charge of −2, it has 2 Al at 2.01 Å and 2 Ca at 2.34 Å. At a charge of −1, with one unpaired electron and 93% of the atoms' spin on two O, it has 1 O at 2.21 Å and 3 Ca at 2.31 Å. At a charge of 0, it has 1 O at 1.51 Å.", "Formation energy, not settled: 1.00 eV with the Fermi level in mid-gap (1.00 eV at the valence-band top and −2.52 eV at the conduction-band bottom), under the conditions of growth that favour the defect most, with a chemical potential, counted from the element at 0 K, of −1.10 eV for O, in equilibrium with O₂ gas at 1000 K and 1 bar. Under the conditions that favour it least, it costs 4.45 eV more. Where the energy is below zero, the defect would form until it had moved the Fermi level. These energies put the crystal 38 meV per atom above its competing phases of other formulas, so it is taken as level with them, which narrows the chemical potentials' range or fixes them.", "At a charge of −1 the defect can capture a hole from the valence-band top, which frees 3.66 eV. Its luminescence isn't settled, since its levels aren't, so these numbers are only for information. The atoms then move, by 3.4 amu^½ Å in mass-weighted distance, and give 2.61 eV to phonons, so the emission peaks at 1.04 eV. Of that relaxation, 0.37 eV is the correction for the cell's size, mostly for the ions' polarisation beyond it. The motion and its forces are only those within the cell. By the forces that set off that motion, the phonons' mean energy is 30 meV, and so the Huang–Rhys factor is 87. That makes the band 0.66 eV wide at half its height in the cold, and 0.91 eV at 300 K. The two states' parabolas cross 0.10 eV up, which is the classical barrier to capture without light. Any error in HSE06's gap passes into these energies.", "At a charge of +2, +1 and −1 at least one starting structure didn't settle, or rearranged the whole cell, and is left out.", "The remaining notes are on the crystal's structure and ground state.", "Learned potentials relaxed some other structures of this formula and put them higher, and DFT didn't calculate them, so one may still be lower."]}, "run_times": {"this_property": ["Our DFT code, r²SCAN single point (23 atoms, 3×3×3 k-mesh): 8 s on 4 vCPUs (AMD EPYC).", "Our DFT code, HSE06 single point with band energies (23 atoms, 3×3×3 k-mesh, bands at 1 k-point): 30 s on 16 vCPUs (AMD EPYC).", "Our DFT code, r²SCAN single point with band energies (23 atoms, 4×4×4 k-mesh, bands at 4 k-points): 10 s on 4 vCPUs (AMD EPYC).", "Our DFT code, r²SCAN DFPT Γ-point phonons, permittivity and Born charges with their ground state (23 atoms, 3×3×3 k-mesh, further k-points of its own for the field's response): 35 s on 16 vCPUs (AMD EPYC).", "pydefect, finite-size charge corrections, 9 runs: 2 to 3 s each on 4 vCPUs, summing to 22 s.", "Its runs, timed or not, include those on the perfect crystal, and any on an element, but not those behind its hull of competing phases."]}}